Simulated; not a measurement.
{"formula": "ZnInGaO4", "space_group": "R3m", "property": "point defect", "of": {"defect": "Cr on Zn's site"}, "method": {"name": "HSE06 supercell at one k-point, with the atoms relaxed from where r²SCAN left them after a search in PBEsol, and corrected for its size, with r²SCAN's changes of energy in a larger supercell of 175 atoms", "program": "VASP 6.6.1, with our DFT code for the band gap and the permittivities, and pydefect 0.10.1 for the correction", "known_error": "Twelve levels of V to Ni in five semiconductors, none an oxide or halide, lay 0.2 eV too near the valence band on average and up to 0.75; those tests had no larger supercell and no relaxation in the hybrid. This method failed a later check on 3d metals on a host atom's site, though it would have passed without the cases in Ge. It missed 10 of 29 measured levels, and we allowed at most a fifth. With each missed one put at a band edge, it was off by 22% of the gap on average, and a guess of mid-gap by 22%. That leaves out 16 more, which it hadn't settled or hadn't been run for. Of the 14 in hosts other than Ge it missed 1, and was off by 9%, against that guess's 22%."}, "notes": ["Charges from +4 to 0 were calculated, in a supercell of 63 atoms whose images lie 9.9 Å apart. There, at one mean-value k-point, away from Γ, VASP relaxed 30 defect structures with PBEsol, and then, with r²SCAN, the best at each charge that the defect held. A relaxation stops, often at its first step in the second functional, once it is predicted to gain under 4 meV more in the first or 8 meV in the second, and that gain is counted. One that runs out of steps may have up to 50 meV left. The size correction (after Kumagai and Oba) uses a static permittivity of 9.4 to 13.0 by axis.", "Only the nearest neighbours are listed, so longer bonds may be left out.", "The remaining notes are on the crystal's structure and ground state.", "The gap of an oxide of Zn, Cd, In or tetravalent Sn in r²SCAN is often half the real one."], "caution": "Some of these results are doubtful; see the notes after them.", "structure": {"cell": {"a": 3.311, "c": 25.764}, "sites": [["Zn", "3a", 0, 0, 0], ["In", "3a", 0, 0, 0.2157], ["Ga", "3a", 0, 0, 0.4316], ["O", "3a", 0, 0, 0.0977], ["O", "3a", 0, 0, 0.3553], ["O", "3a", 0, 0, 0.5074], ["O", "3a", 0, 0, 0.9235]], "relaxed_in": "r²SCAN", "starting_structure": "a calculated one from the Materials Project"}, "values": {"host_band_gap_eV": 3.03, "stable_charges": [3, 2, 1, 0], "further_charges_may_be_stable": true, "transition_levels": [{"charges": "+3/+2", "above_valence_band_eV": 0.36, "below_conduction_band_eV": 2.67}, {"charges": "+2/+1", "above_valence_band_eV": 1.95, "below_conduction_band_eV": 1.08}, {"charges": "+1/0", "above_valence_band_eV": null, "below_conduction_band_eV": null}], "capture_of_a_carrier": {"charge_before": 1, "captures": "hole", "zero_phonon_line_eV": 1.95, "relaxation_energy_eV": 1.29, "mean_phonon_energy_meV": 66, "huang_rhys_factor": 19.5, "classical_barrier_to_nonradiative_capture_eV": 0.08, "emission_peak_if_radiative_eV": null, "emission_width_at_300_K_eV": null}}, "ground_state": {"method": "r²SCAN", "program": "our DFT code", "energy_above_hull_meV_per_atom": 22, "magnetic_order": "none"}, "notes_on_the_results": {"notes": ["VASP then relaxed the perfect cell and five of the defect's structures in HSE06, on the same lattice. The perfect cell's atoms moved by up to 0.02 Å, which gained 0.02 eV, and the defect's structures were given the same moves beforehand. The valence-band top is the perfect cell's highest level, moved by r²SCAN's step from its k-point to the true top. The gap of 3.03 eV is HSE06's by our DFT code on r²SCAN's structure, plus the 0.02 eV by which relaxing widened it at the cell's k-point.", "With r²SCAN, VASP also relaxed the states that are stable or nearly so in a larger supercell, of 175 atoms whose images lie 12.8 Å apart, and corrected them likewise. That changed their energies by −0.16 eV at +3, −0.05 eV at +2 and 0.00 eV at +1. HSE06 wasn't run in that cell, and its energies at those charges are given the same changes. A still larger cell might move a level by up to as much again, either way.", "Not every state passed its checks in the larger supercell: at a charge of +4, not every run there finished and came to rest. So that cell gives no settled energy at a charge of +4. Any figure for that charge is only rough, and takes its change from the nearest states that passed, as −0.16 eV at +4.", "As the Fermi level rises through the gap, the defect's charge goes from +3 to +2, then +1, then 0. (+3/+2) lies 0.36 eV above the valence-band top and 2.67 eV below the conduction-band bottom. (+2/+1) lies 1.95 eV above the valence-band top and 1.08 eV below the conduction-band bottom. (+1/0) isn't settled: at a charge of 0, a further electron may well be held like the one before it, but this method can't show by how much. It isn't known whether the defect can turn negative.", "At a charge of +3, with one unpaired electron and 89% of the atoms' spin on one Cr, it has 4 O at 1.67 to 1.76 Å, where Zn had 4 O at 1.99 Å. At a charge of +2, with two unpaired electrons and 94% of the atoms' spin on one Cr, it has 5 O at 1.79 to 2.17 Å, where Zn had 4 O at 1.99 Å. At a charge of +1, with three unpaired electrons and 96% of the atoms' spin on one Cr, it has 5 O at 1.91 to 2.11 Å, where Zn had 4 O at 1.99 Å.", "In HSE06 some of the charge is in a band at a charge of 0, so that state is left out.", "The defect's own relaxation in HSE06 gained 0.15 eV at +4, 0.09 eV at +3, 0.03 eV at +2 and 0.02 eV at +1.", "At a charge of +1 the defect can capture a hole from the valence-band top, which frees 1.95 eV. The atoms then move, by 2.0 amu^½ Å in mass-weighted distance, and give 1.29 eV to phonons, so the emission peaks at 0.66 eV. Of that relaxation, 0.36 eV is the correction for the cell's size, mostly for the ions' polarisation beyond it. The motion and its forces are only those within the cell. By the forces that set off that motion, the phonons' mean energy is 66 meV, and so the Huang–Rhys factor is 20. That makes the band 0.69 eV wide at half its height in the cold, and 0.74 eV at 300 K. The two states' parabolas cross 0.08 eV up, which is the classical barrier to capture without light. Any error in HSE06's gap passes into these energies. Stiff modes rule the phonons' mean energy, so the Huang–Rhys factor is a lower bound. This isn't the light of a transition within Cr's own d or f shells, which wasn't calculated. By these energies so much of what the capture frees goes to phonons that it would hardly give light, so its peak and width are only for information. In our one test, HSE06 put the emission of C in GaN 0.6 eV too low.", "At a charge of +2 at least one starting structure didn't settle, or rearranged the whole cell, and is left out. Where Cr has a partly filled d or f shell, its levels are less sure, since its starting structures and spins come from semilocal functionals, and a hybrid too can misplace such a shell.", "These further numbers aren't settled. A state at a charge of 0 isn't counted, since some of the charge is in a band. If it is counted, then by HSE06's own states, at +4, +3, +2, +1 and 0, (+1/0) lies 0.59 eV inside the conduction band. The energy of so spread an electron depends on the cell. At its one k-point, the perfect crystal's lowest empty level lies 0.98 eV above the conduction-band bottom, and the electron gains up to 0.18 eV by exchange with itself.", "HSE06 often makes so wide a gap too narrow, by a few tenths of an eV or, in the widest, by over 2 eV, so levels may lie further from one edge or both than is given, and one just inside the true gap may be missed."]}, "run_times": {"this_property": ["Our DFT code, r²SCAN single point (7 atoms, 121 k-points): 4 s on 4 vCPUs (AMD EPYC).", "Our DFT code, HSE06 single point with band energies (7 atoms, 121 k-points, bands at 3 k-points): 31 s on 16 vCPUs (AMD EPYC).", "Our DFT code, r²SCAN single point with band energies (7 atoms, 432 k-points, bands at 4 k-points): 5 s on 4 vCPUs (AMD EPYC).", "Our DFT code, r²SCAN DFPT Γ-point phonons, permittivity and Born charges with their ground state (7 atoms, 256 k-points, further k-points of its own for the field's response): 15 s on 16 vCPUs (AMD EPYC).", "pydefect, finite-size charge corrections, 33 runs: 2 to 3 s each on 4 vCPUs, summing to 81 s.", "Its runs, timed or not, include those on the perfect crystal, and the semilocal search for the defect's structures."]}}